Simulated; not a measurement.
{"formula": "YSb", "space_group": "Fm-3m", "property": "a calculation that gave no result", "of": {"calculation": "a core-hole calculation", "settings": {"element": "Sb", "functional": "hse06"}}, "method": {"name": "a core-hole calculation in HSE06, for the crystal as relaxed in r²SCAN+rVV10", "program": "dft"}, "structure": {"cell": {"a": 6.183}, "sites": [["Y", "4a", 0, 0, 0], ["Sb", "4b", 0.5, 0.5, 0.5]], "relaxed_in": "r²SCAN+rVV10", "starting_structure": "a measured one from the Crystallography Open Database"}, "ground_state": {"method": "r²SCAN+rVV10", "program": "dft", "energy_above_hull_meV_per_atom": 0, "magnetic_order": "none"}, "notes_on_the_results": {"notes": ["The DFT code gave no binding energy for this hole."]}, "run_times": {"this_calculation": ["HSE06 single point (2 atoms, 432 k-points): 9 s on 16 vCPUs (AMD EPYC).", "HSE06 ΔSCF core-level binding energy from a ground state and a spin-polarised core-hole run (32 atoms, 3×3×3 k-mesh): 6.8 min on 32 vCPUs (AMD EPYC).", "Together these used 3.6 vCPU-hours."]}}